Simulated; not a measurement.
{"formula": "Na3Ag3MnCl8", "space_group": "R-3m", "property": "magnetic ground state among collinear orders", "method": {"name": "r²SCAN+U (U = 1.7 eV on Mn)", "program": "dft", "known_error": "On oxides and halides with a U in our tests, it told rightly whether a magnet has a net moment or is an antiferromagnet in 158 of 184, missed measured ordered moments by 0.3 μB on average, and gave an order to 10 of 11 that really have none. Its competing phases and elements may have used any of our builds. Put on one zero, their energies agreed within 0.13 meV per atom in nine of ten, but about one magnetic run in fifty ended in another state."}, "notes": ["The moments are spins alone, and a site's is that within a sphere whose radius is about 0.4 of its atom's shortest bond.", "In our tests on five chlorides and bromides, the gap in r²SCAN with a U was up to 1.5 eV too narrow."], "caution": "Some of these results are doubtful; see the notes after them.", "structure": {"cell": {"a": 7.855, "c": 19.307}, "sites": [["Na", "9d", 0.5, 0, 0.5], ["Ag", "9e", 0.5, 0, 0], ["Mn", "3a", 0, 0, 0], ["Cl", "6c", 0, 0, 0.2506], ["Cl", "18h", 0.1542, 0.8458, 0.0766]], "relaxed_in": "r²SCAN+U (U = 1.7 eV on Mn)", "starting_structure": "a calculated one from the Alexandria database"}, "values": {"magnetic_order": "antiferromagnetic", "kind_of_order_is_decided_in_this_method": false, "net_moment_μB_per_formula_unit": 0.0, "site_moments_μB": {"Mn": [4.52, -4.52]}, "list_of_orders": [{"order": "the ground state's order (spins opposed in 2/3 of the Mn–Mn pairs at 7.86 Å and 2/3 at 7.87 Å)", "energy_meV_per_magnetic_atom": -0.3}, {"order": "spins opposed in 2/3 of the Mn–Mn pairs at 7.86 Å and 1/3 at 7.87 Å", "energy_meV_per_magnetic_atom": -0.3}, {"order": "spins opposed in none of the Mn–Mn pairs at 7.86 Å and all at 7.87 Å", "energy_meV_per_magnetic_atom": -0.2}, {"order": "parallel spins", "energy_meV_per_magnetic_atom": 0}]}, "ground_state": {"method": "r²SCAN+U", "program": "dft", "energy_above_hull_meV_per_atom": 8}, "notes_on_the_results": {"notes": ["By their coarse meshes of k-points, the list's energies can be several meV off.", "The magnetic order is undecided, since the lowest states are too close to rank with confidence. One of them has a net moment of 5.0 μB per formula unit, and the values are for another. Spins are opposed in 2/3 of the Mn–Mn pairs at 7.86 Å and in 2/3 at 7.87 Å. The spins form alternating (012) layers, 5.6 Å apart. With its spins parallel, the net moment is 5.00 μB per formula unit, which counts the spin outside the spheres too. The spins lie 7.9 Å or more apart and hardly couple, so they would be paramagnetic at all but the lowest temperatures.", "This is the lowest state found from four collinear starts. The list's distances and energies, per Mn, are from rougher runs with fewer k-points, on the structure relaxed from parallel spins. With the full k-points, and relaxed only where that promised a gain, this state lies 0.3 meV per Mn below parallel spins. Relaxing this order promised next to no gain, so its structure is the one to which the parallel start relaxed."]}}